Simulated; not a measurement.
{"formula": "Al2SiO4(OH)2", "space_group": "Pnma", "property": "relaxed structure and ground state", "method": {"name": "PBE", "program": "dft", "in_general": "The crystal is relaxed with density functional theory in a plane-wave PAW code, using PBE, a GGA functional, with spin. DFT starts from a learned potential's guess (PET-MAD or PET-OMat) where that lies near the starting structure, and from the starting structure too where the guess goes far. A few collinear magnetic orders are tried wherever a moment survives, and the relaxation keeps the starting symmetry unless such an order lowers it. All this is at 0 K, for perfectly ordered crystals, without zero-point energy, spin–orbit coupling, a Hubbard U or long-range dispersion forces.", "caveats": ["The real crystal has each H in one of two places at random. This is an ordered model of it."]}, "values": {"volume_Å3_per_atom": 8.39, "density_g_per_cm3": 3.24, "formation_energy_eV_per_atom": -2.365, "band_gap_eV": 5.19, "least_direct_gap_eV": 5.19, "magnetic_order": "none"}, "structure": {"cell": {"a": 9.047, "b": 8.646, "c": 4.718}, "sites": [["Al", "8d", 0.1305, 0.0807, 0.0958], ["H", "8d", 0.2213, 0.1344, 0.5525], ["Si", "4c", 0.4398, 0.25, 0.8961], ["O", "4c", 0.0311, 0.25, 0.2985], ["O", "4c", 0.2552, 0.25, 0.9315], ["O", "8d", 0.0077, 0.5956, 0.2102], ["O", "8d", 0.2486, 0.5615, 0.9071]], "relaxed_in": "PBE", "starting_structure": "a calculated one from the Open Quantum Materials Database", "before_relaxation": {"space_group": "Pnma", "cell": {"a": 8.948, "b": 8.479, "c": 4.662}, "sites": [["Al", "8d", 0.1298, 0.0802, 0.0974], ["H", "8d", 0.2211, 0.1383, 0.5615], ["Si", "4c", 0.4392, 0.25, 0.9004], ["O", "4c", 0.0276, 0.25, 0.2897], ["O", "4c", 0.2531, 0.25, 0.9283], ["O", "8d", 0.0061, 0.5933, 0.2162], ["O", "8d", 0.2482, 0.5652, 0.9115]]}}, "notes_on_the_results": {"notes": ["Relaxed Al₂SiO₄(OH)₂: space group Pnma, 44 atoms in the primitive cell, 8.39 Å³ per atom, 3.24 g/cm³", "Neighbours: Al has 6 O at 1.84 to 2.00 Å [AlO₆ octahedron, angles 84 to 101°]. H has 1 O at 0.97 Å, and faces 1 O at 2.07 Å (O–H···O 152°). Si has 4 O (1 at 1.66, 2 at 1.67 and 1 at 1.68 Å) [SiO₄ tetrahedron, angles 106 to 114°]. O1, O2 and O3 have 1 Si at 1.66 to 1.68 Å and 2 Al at 1.91 to 2.00 Å. O4 has 1 H at 0.97 Å and 2 Al at 1.84 and 1.86 Å (Al–O–Al 142°). The shortest Al–Al distance is 2.89 Å and Al–Si 3.24 Å.", "Formation energy: −2.365 eV per atom, from fcc Al (space group Fm-3m), H₂ molecules, Si (space group Fd-3m) and O₂ molecules.", "Magnetism: no moments survive from a start with parallel spins.", "Band gap (PBE): 5.19 eV, direct, at Γ."]}, "run_times": {"this_calculation": ["The learned potential PET-MAD, first guess at the structure, which DFT may not use (44 atoms): 22 s on 4 vCPUs (AMD EPYC).", "PBE single point (44 atoms, 24 k-points, spin-polarised): 11 s on 4 vCPUs (AMD EPYC).", "PBE single point (44 atoms, 108 k-points): 5 s on 16 vCPUs (AMD EPYC).", "PBE relaxation (44 atoms, 24 k-points, 7 steps): 22 s on 16 vCPUs (Intel Xeon).", "PBE single point with band energies, 2 runs (44 atoms, 24 k-points): 7 s (bands at 52 k-points) and 8 s (bands at 20 k-points) on 16 vCPUs (AMD EPYC).", "Together these used 13 vCPU-minutes."]}}